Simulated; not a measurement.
{"formula": "Fr2Cd2S3", "space_group": "C2/m", "property": "electric field gradients and quadrupole couplings", "method": {"name": "r²SCAN+rVV10", "program": "dft", "known_error": "In our tests on 74 crystals, 83 quadrupole couplings of various elements lay typically 10% from the measured ones, and within 25% four times in five, though small ones can be far off."}, "notes": ["The gradients are for atoms at rest. Vzz is the tensor's principal value of largest size. A coupling is the size of eQVzz/h, for the isotope's tabulated quadrupole moment Q (Stone, IAEA, INDC(NDS)-0833, 2021). A site's number counts its element's sites in the structure's order.", "We haven't compared a gradient at Fr with measurement, so the known error doesn't cover it.", "The values leave out spin–orbit coupling.", "The remaining notes are on the crystal's structure and ground state.", "Nearly all the compounds of Fr from which the hull is built are copies of like elements' compounds, so a missing competing phase is likelier than usual.", "The gap in r²SCAN+rVV10 is typically 20 to 30% too narrow, by our tests."], "caution": "Some of these results are doubtful; see the notes after them.", "values": {"sites": {"Fr": {"Vzz_1e21_V_per_m2": -21.5, "asymmetry": 0.94}, "Cd": {"Vzz_1e21_V_per_m2": 5.35, "asymmetry": 0.42}, "S1": {"Vzz_1e21_V_per_m2": 13.7, "asymmetry": 0.2, "Vzz_axis": "towards a neighbouring Cd", "isotope": "33S", "quadrupole_coupling_size_MHz": 23.0, "highest_NQR_line_MHz": 11.6}, "S2": {"Vzz_1e21_V_per_m2": 4.3, "asymmetry": 0.88, "Vzz_axis": "along b", "isotope": "33S", "quadrupole_coupling_size_MHz": 7.22, "highest_NQR_line_MHz": 4.05}}}, "structure": {"cell": {"a": 14.15, "b": 4.277, "c": 8.884, "beta": 124.4}, "sites": [["Fr", "4i", 0.4307, 0, 0.6497], ["Cd", "4i", 0.1965, 0, 0.0753], ["S", "2a", 0, 0, 0], ["S", "4i", 0.1861, 0, 0.7662]], "relaxed_in": "r²SCAN+rVV10", "starting_structure": "a guess, made by putting other elements into another crystal's structure, with its cell estimated from like compounds, by learned potentials and a fit to DFT's volumes"}, "ground_state": {"method": "r²SCAN+rVV10", "program": "dft", "energy_above_hull_meV_per_atom": 30, "magnetic_order": "none"}, "notes_on_the_results": {"notes": ["By Löwdin's projections, S1's p orbital along the axis of Vzz holds 1.61 electrons, and the two across it 1.88 each on average; S2's p orbital along the axis of Vzz holds 1.69 electrons, and the two across it 1.78 each on average. These counts move charge from anions to cations, so they compare only between sites with like neighbours, and to about 0.03 electron. In our tests such counts followed large changes of a gradient, but not always those of about 10%.", "Where the asymmetry is near 1, Vzz's sign and axis say little."]}, "run_times": {"this_property": ["r²SCAN+rVV10 single point with electric field gradients (7 atoms, 200 k-points): 31 s on 4 vCPUs (Intel Xeon).", "r²SCAN+rVV10 single point (7 atoms, 200 k-points): 56 s on 4 vCPUs (Intel Xeon).", "Together these used 5.8 vCPU-minutes."]}}